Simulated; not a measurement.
{"formula": "C14H10N6O4Zn", "space_group": "Cc", "property": "refractive index and optical absorption", "method": {"name": "r²SCAN+rVV10 by independent particles, moved to HSE06's gap, without excitons, local fields, phonons or spin–orbit coupling", "program": "dft", "known_error": "In our tests on 54 crystals with direct gaps over 1.2 eV, it missed the refractive index measured below the gap by 3% on average, while Abbe numbers were about a quarter too high, and absorption near the edge was often only half the measured."}, "notes": ["Local fields would lower the index and the absorption most for light polarised perpendicular to its chains.", "Coordinates of k are in the reciprocal axes of the conventional cell.", "The remaining notes are on the crystal's structure and ground state.", "The gap in r²SCAN+rVV10 is typically 20 to 30% too narrow, by our tests."], "values": {"refractive_index_at_long_wavelengths": 1.75, "electronic_permittivity": 3.06, "refractive_index_at_589_nm": 1.8, "refractive_index_at_589_nm_by_polarisation": {"at 21° from a": 1.72, "along b": 1.76, "at 40° from c": 1.9}, "birefringence_at_long_wavelengths": 0.157, "birefringence_at_589_nm": 0.174, "abbe_number": 21, "onset_of_direct_absorption_at_1_per_μm_eV": 4.46, "onset_above_band_gap_eV": 0.02, "onset_of_direct_absorption_at_10_per_μm_eV": 4.54, "direct_absorption_at_589_nm_per_μm": 0, "efficiency_of_an_ideal_solar_cell_0.5_μm_thick_by_direct_absorption_percent": 0.0}, "structure": {"cell": {"a": 14.272, "b": 12.261, "c": 9.105, "beta": 108.39}, "sites": [["Zn", "4a", 0.0001, 0.1264, 0.0019], ["C", "4a", 0.0033, 0.3973, 0.1911], ["C", "4a", 0.0413, 0.0408, 0.3085], ["C", "4a", 0.0851, 0.2485, 0.6831], ["C", "4a", 0.1258, 0.3015, 0.5843], ["C", "4a", 0.1334, 0.2615, 0.8417], ["C", "4a", 0.2112, 0.3667, 0.6391], ["C", "4a", 0.2196, 0.3249, 0.8956], ["C", "4a", 0.26, 0.3797, 0.7952], ["C", "4a", 0.3184, 0.0126, 0.0885], ["C", "4a", 0.3298, 0.0911, 0.5327], ["C", "4a", 0.4012, 0.056, 0.1959], ["C", "4a", 0.4199, 0.1479, 0.5828], ["C", "4a", 0.4483, 0.4806, 0.2059], ["C", "4a", 0.4919, 0.0007, 0.7468], ["O", "4a", 0.0756, 0.0128, 0.4466], ["O", "4a", 0.0754, 0.1144, 0.2424], ["O", "4a", 0.4111, 0.4883, 0.5696], ["O", "4a", 0.4166, 0.403, 0.2681], ["N", "4a", 0.1126, 0.2233, 0.9697], ["N", "4a", 0.1799, 0.2578, 0.0943], ["N", "4a", 0.2443, 0.3185, 0.0527], ["N", "4a", 0.2689, 0.1593, 0.4273], ["N", "4a", 0.3151, 0.2504, 0.4124], ["N", "4a", 0.4058, 0.2452, 0.5052], ["H", "4a", 0.0186, 0.2006, 0.6398], ["H", "4a", 0.0542, 0.4624, 0.8315], ["H", "4a", 0.0731, 0.3543, 0.2269], ["H", "4a", 0.0906, 0.2931, 0.4608], ["H", "4a", 0.1964, 0.1481, 0.3586], ["H", "4a", 0.2401, 0.4069, 0.5563], ["H", "4a", 0.2483, 0.0549, 0.0505], ["H", "4a", 0.3046, 0.3505, 0.1377], ["H", "4a", 0.3245, 0.4308, 0.8394], ["H", "4a", 0.3969, 0.1367, 0.2421]], "relaxed_in": "r²SCAN+rVV10", "starting_structure": "a measured one from the Crystallography Open Database"}, "ground_state": {"method": "r²SCAN+rVV10", "program": "dft", "energy_above_hull_meV_per_atom": 236, "magnetic_order": "none"}, "notes_on_the_results": {"notes": ["Every transition is moved up by 0.82 eV, which makes the least direct gap 4.45 eV, as in HSE06. That is also its band gap, to within 0.02 eV.", "The transition across r²SCAN+rVV10's least direct gap, at a point near k = (0, 0.8, 0), is forbidden or nearly so: its Kane energy 2|p|²/m is under 0.01 eV. The first transition at that point whose mean Kane energy is 1 eV or more lies 0.43 eV higher. But absorption is strong just above that gap, so the transition across the least direct gap doesn't describe the edge.", "The polarisations' onsets lie close together: their spread, from where one reaches 1 per μm to where all do, is 0.03 eV.", "Up to 11 eV, the mean ε₂, smoothed by 0.1 eV, has peaks of 5.5 at 5.2 eV, 4.5 at 6.3 eV, 1.8 at 8.9 eV and 1.5 at 10.0 eV.", "The onsets share the error of HSE06's gap. In our tests on crystals other than halides to which it gave 4 to 6 eV, HSE06 missed 14 measured band gaps by 0.4 eV on average, nearly always too narrow, and 28 edges of absorption by as much, either way."]}, "run_times": {"this_property": ["HSE06 single point with band energies (70 atoms, 9 k-points, bands at 7 k-points): 85 s on 16 vCPUs (AMD EPYC).", "r²SCAN+rVV10 single point with independent-particle optics (70 atoms, 24 k-points, 12-point k-mesh for the optics, 309 bands, k·p interpolation between the k-points): 62 s on 16 vCPUs (AMD EPYC).", "r²SCAN+rVV10 single point with independent-particle optics (70 atoms, 24 k-points, 1 k-point for the optics, 109 empty bands): 63 s on 16 vCPUs (AMD EPYC).", "Together these used 56 vCPU-minutes."]}}